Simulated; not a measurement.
{"formula": "La4Bi2PS", "space_group": "Imma", "property": "orbital make-up of the electronic states", "method": {"name": "r²SCAN+rVV10, with Löwdin's projections of the states", "program": "our DFT code", "known_error": "In our tests on 61 crystals, our DFT code and VASP agreed within 0.05 eV on a centre and 1 point on a share nine times in ten, but another choice of orbitals often changes a share by 10 to 60% of itself, and typically moves a centre by 0.1 eV, or by 0.3 for an early metal's d and 0.7 for a metal's p."}, "notes": ["Our DFT code projects the states on free atoms' orbitals, made orthogonal by Löwdin's method, and our own script averages over energy, so counts and shares are approximate.", "A shell's centre is the mean energy of the middle 80% of its filled states, over all its element's atoms, and its marks are the means around their 10% and 90% points. Its count includes its share of the bonds, so a formally empty shell has one too.", "Energies are from the Fermi level, and states are counted down to −12 eV, or −17 for La 5d, Bi 6s, Bi 6p, P 3p and S 3p. A shell may have gaps between its marks, so its centre is a mean and needn't be a level. Weight in a distant band can pull a mark far out, and the centre too.", "Densities of states are of both spins, and are converged to about 5%, except beside narrow peaks and in dips. Those at the Fermi level are averaged over about 0.1 eV, so beside a steep edge they take in its tail.", "The rest of the states lies in shells that aren't named, such as most elements' outer s, or in no orbital, as between the atoms. Most metals' empty p shells aren't projected on, so their neighbours' counts and shares take in part of that weight.", "The d shell of La is wide enough to take in part of the neighbours' states, so its weight in the filled states and at the Fermi level can be too high.", "The f shell of La is empty in the free atom, so its count is mixed in from other states, and its weight in the filled states and at the Fermi level depends much on the projection.", "These states are calculated without spin–orbit coupling, which would split Bi 6p."], "values": {"filled_shells": {"La 5d": {"electrons_per_atom": 2.0, "centre_eV": null, "lower_mark_eV": null, "upper_mark_eV": -0.7}, "La 4f": {"electrons_per_atom": 0.2, "centre_eV": -1.82, "lower_mark_eV": -4.8, "upper_mark_eV": -0.4}, "Bi 6s": {"electrons_per_atom": 1.5, "centre_eV": -10.51, "lower_mark_eV": -10.7, "upper_mark_eV": -10.2}, "Bi 6p": {"electrons_per_atom": 3.6, "centre_eV": -1.94, "lower_mark_eV": -3.0, "upper_mark_eV": -1.1}, "P 3p": {"electrons_per_atom": 3.8, "centre_eV": -2.58, "lower_mark_eV": -3.2, "upper_mark_eV": -1.6}, "S 3p": {"electrons_per_atom": 4.6, "centre_eV": -4.33, "lower_mark_eV": -4.6, "upper_mark_eV": -3.4}}, "states_at_the_fermi_level_per_eV_per_atom": 0.36, "mean_states_per_eV_per_atom_in_ranges_from_the_fermi_level": {"−1.5 to 0 eV": 0.35, "−0.3 to 0 eV": 0.27, "0 to 0.3 eV": 0.36, "0 to 1.5 eV": 0.7}, "shares_at_the_fermi_level_percent": {"La 5d": 72, "La 4f": 11, "Bi 6p": 8, "P 3p": 3, "S 3p": 1, "the rest": 5}, "states_at_the_fermi_level_per_eV_per_atom_of_its_element": {"La 5d": 0.52, "La 4f": 0.079, "Bi 6s": 0.001, "Bi 6p": 0.11, "P 3p": 0.073, "S 3p": 0.04}}, "structure": {"cell": {"a": 8.857, "b": 8.943, "c": 12.568}, "sites": [["La", "8h", 0, 0.0185, 0.7428], ["La", "8i", 0.2355, 0.25, 0.5095], ["Bi", "4a", 0, 0, 0], ["Bi", "4c", 0.25, 0.25, 0.25], ["P", "4d", 0.25, 0.25, 0.75], ["S", "4b", 0, 0, 0.5]], "relaxed_in": "r²SCAN+rVV10", "starting_structure": "a calculated one from the Alexandria database"}, "ground_state": {"method": "r²SCAN+rVV10", "program": "our DFT code", "energy_above_hull_meV_per_atom": 63, "magnetic_order": "none"}, "notes_on_the_results": {"notes": ["Part of La 5d lies far down, among the s bands, which pull its lower mark down to −8.0 eV, and can pull its centre too, which comes out at −2.66 eV, so neither is given as a value.", "Within 1.5 eV of the Fermi level the density of states, per eV and atom and averaged over about 0.1 eV, is highest (1.53) at +1.45 eV. Within 1.5 eV of the Fermi level it is lowest (0.085) at −0.65 eV."]}, "run_times": {"this_property": ["Our DFT code, r²SCAN+rVV10 single point with density of states (16 atoms, 5×5×5 k-mesh, 9×9×9 k-mesh for the density of states): 54 s on 16 vCPUs (AMD EPYC)."]}}